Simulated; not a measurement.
{"step": "Rh(acac)(cod)* → Rh(CH3C(O)CHC(CH2)O)(cod)* + H*", "covered_by": "acac*, 1 in the cell, or 0.6 a nm²", "abbreviations": {"acac": "acetylacetonate, C5H7O2", "cod": "1,5-cyclooctadiene, C8H12"}, "face": "Rh(111)", "about": "Part of a network of reactions for the thermal atomic layer deposition of Rh on itself. The slab was cut from the crystal at rev-vdW-DF2's lattice (a = 3.811 Å), and is 6.6 Å thick, with its lowest 50% of atoms held. In rev-vdW-DF2's tests of this slab with Cl, CO and an adatom, a finer k-mesh than the energies' moved an energy of adsorption by up to 0.01 eV (0.6%), a wider cell (where the site was the same) by 0.04 eV (2.1%), and more held layers by 0.06 eV (3.0%), where the percentages are of those energies' mean size. The clean slab has no moment in rev-vdW-DF2, but r²SCAN+rVV10 has a magnetic state that is 3 meV an atom lower, which isn't used.", "method": "Plane-wave PAW DFT in our DFT code. rev-vdW-DF2 made the structures and vibrations, from starts that learned potentials proposed, and r²SCAN+rVV10, optB88-vdW and RPBE are single points on those structures. optB88-vdW is close kin to rev-vdW-DF2, so their agreement shows little. RPBE has no dispersion, so it binds large fragments too weakly, to the slab and to each other. A star marks what is adsorbed. Energies are electronic, with no zero-point energy unless they say so. PET-MAD ran with D3 dispersion. The slab is Rh100, with its lowest 50 atoms held, in a cell of 1.57 nm² by 25 Å, with a dipole correction. Its k-mesh is 2×2 shifted for structures and 3×3 for energies, which are extrapolated from a Gaussian smearing of 0.2 eV. Each energy had a search for lower electronic states. rev-vdW-DF2's also tested for a magnet, and the other methods have spin only where it found one. In a bond or a structure the slab's atoms are marked (s) and the layer's (l), and z is from the slab's highest atom under the layer alone. Atoms count as bonded within 1.22 times the sum of their covalent radii plus 0.1 Å, and hollows of different stacking aren't told apart. Wavenumbers are with the slab held still, so by the reduced mass the stretch of a bond to one of its atoms is too low, by up to about half where that atom is much the lighter. The layer is held still too, so the stretch of a heavy atom's bond to one of its light atoms can be several times too low. The layer's copies are spectators, and whatever the equation names is added to them. Every structure has that same count, which stay whole on the slab but are arranged anew, and its energy is taken against the layer alone, as its own search arranged it, which needn't be the lowest way. What is added can squeeze the spectators into the rest of a small cell, which can cost more than on a wide face at this coverage. Only a metal atom that is added, bare or in a complex, may bond to spectators, and not if one of its ligands is their like. Any other bond to one counts as another species, and so as another step. Whether such a layer would form, or last at a process's temperature, isn't tested here. Each reactant and product is at its lowest found, in a cell of its own with the whole layer. But Rh(acac)(cod)* was sought by landing the free molecule, so a lower form may lie behind a barrier. A path may pass through such a form, and the values still count from the given one.", "the_layer_alone_in_rev-vdW-DF2": {"copies_by_their_bonds": {"C to 1 Rh (×3); O to 1 Rh; O to 2 Rh": 1}}, "search": "The learned potential PET-MAD began 18 scans and 40 guesses with the bonds half made, tried tops in 112 further arrangements of the spectators, and refined the lowest. DFT tried 3 of its lowest paths, and a lower one may exist. Moves between sites, of the spectators too, are taken to be faster than the step.", "known_errors": ["Against 15 barriers of small molecules on Ru, Rh, Ir and NiAl, derived from measurements (three are those of functionals that match molecular beams, one of them RPBE), the mean absolute error was 0.41 eV (46% of the mean size) in rev-vdW-DF2, 0.50 (55%) in r²SCAN+rVV10, 0.35 (39%) in optB88-vdW and 0.16 (18%) in RPBE. On average rev-vdW-DF2 put the 7 from the gas 0.56 eV (77%) too low, the 5 splittings on the surface 0.29 eV (31%) too low and the 3 recombinations 0.28 eV (22%) too high. In rev-vdW-DF2, 29 differences between them of over 0.2 eV (0.87 on average) were 58% off, and 86% had the right sign. So rev-vdW-DF2 missed our pass mark (0.2 eV and 25%, with differences under 50% off and 85% right in sign). RPBE met it. Trends between faces are barely tested. No measured case had a halogen, a precursor or a large ligand, or was on Mo or a silicide.", "In all 26 whole reactions that were checked against tabulated enthalpies (of metal halides, carbonyls and RuO₄), all four methods put the way from the gaseous precursor to the film too far uphill, by a mean 1.6 to 1.9 eV a molecule (47% to 57% of the mean size). Their spread doesn't show this error, and how it's shared among the steps is unknown.", "That check is of clean faces. Among spectators only two values were checked, water's binding among O on Ru and CO's barrier to burning among O on Rh (with 0.44 of a layer, against the measured 0.5), and the mean absolute error was 0.18 eV (20% of the mean size) in rev-vdW-DF2, 0.33 (37%) in r²SCAN+rVV10, 0.18 (21%) in optB88-vdW and 0.27 (30%) in RPBE. These are too few for a pass.", "A lower arrangement may exist. A fragment that is no step's reactant has seldom had such a start.", "Of 161 random states and tops on covered faces, a search twice as long from another seed found one lower by over 0.1 eV for 29 (18%), by 1.12 eV at most, and only a higher one for 25. It found one for 1 of the 2 that had none.", "In 14 random cases with no spin in the narrower cells, VASP's r²SCAN+rVV10 gave the saddles' heights over their two ends within 0.008 eV of this program's on average (1.0% of their mean size), and 0.04 eV at worst."], "outcome": "The top is a saddle that was converged on DFT's forces, with a negative curvature along its mode. DFT relaxations from its two sides gave the structures before and after it. Those could stop at 0.05 eV/Å, so either may be a shelf and no true minimum.", "top_above_the_reactants_eV": {"covered": {"rev-vdW-DF2": 0.45, "r²SCAN+rVV10": 0.39, "optB88-vdW": 0.55, "RPBE": 0.55, "range": "0.16 eV, 33% of their mean size (0.16 eV without RPBE)"}, "clean": {"rev-vdW-DF2": 0.44, "r²SCAN+rVV10": 0.38, "optB88-vdW": 0.55, "RPBE": 0.55}}, "top_above_the_free_molecule_eV": {"covered": {"rev-vdW-DF2": -2.2, "r²SCAN+rVV10": -2.96, "optB88-vdW": -2.21, "RPBE": 1.24, "range": "4.20 eV, 195% of their mean size (0.76 eV without RPBE)", "signs": "differ, but only by RPBE's"}, "clean": {"rev-vdW-DF2": -2.24, "r²SCAN+rVV10": -2.99, "optB88-vdW": -2.2, "RPBE": 1.06}}, "rise_of_the_top_from_the_clean_face_eV": {"rev-vdW-DF2": 0.04, "r²SCAN+rVV10": 0.04, "optB88-vdW": -0.01, "RPBE": 0.18, "range": "0.19 eV, of values near zero (0.05 eV without RPBE)", "signs": "too near zero to tell"}, "rates": {"about": "By transition-state theory, at kT/h over the highest in free energy of the top and the two sides, with no tunnelling, diffusion or count of equivalent paths. Where two fragments meet, a constant is per site, and is to be multiplied by both coverages. The adsorbate's atoms vibrate harmonically on a rigid slab, with imaginary modes and those under 50 cm⁻¹ raised to that, which understates the entropy of what is loosely bound. They leave out the layer's own vibrations and the entropy of its arrangements. The products apart have no energy here, so no rise to them is counted.", "°C": [200, 300, 400], "forward": {"rev-vdW-DF2_zero_point_change_to_the_top_eV": -0.15, "rev-vdW-DF2_prefactor_over_the_top_at_300_°C_per_s": "4.8e+12", "log10_rate_constant_per_s": {"rev-vdW-DF2": [9.4, 10.1, 10.5], "r²SCAN+rVV10": [10.1, 10.6, 10.9], "optB88-vdW": [8.4, 9.1, 9.7], "RPBE": [8.3, 9.1, 9.7], "range": [1.8, 1.5, 1.2], "range_without_RPBE": [1.7, 1.5, 1.2]}}, "from_the_gas": {"about": "Of an ideal gas that is trapped at every collision, and then either leaves or takes this step, on 15 sites a nm². It assumes a free way to where the path begins, which may be a ready hole in the layer, so the real chance may be orders of magnitude lower.", "collisions_per_site_and_s_at_10_Pa": [4600.0, 4200.0, 3800.0], "log10_chance_per_collision_if_the_way_in_is_free": {"rev-vdW-DF2": [0.0, 0.0, 0.0], "r²SCAN+rVV10": [0.0, 0.0, 0.0], "optB88-vdW": [0.0, 0.0, 0.0], "RPBE": [-18.9, -16.8, -15.4], "range": [18.9, 16.8, 15.4], "range_without_RPBE": [0.0, 0.0, 0.0]}}}, "in_rev-vdW-DF2": {"apart": {"Rh(acac)(cod)*": "Rh to 2 Rh; C to 1 Rh (×3); O to 1 Rh (×2)"}, "along_the_path": {"before": {"eV_against_the_top_on_the_structures_mesh": -0.46, "parting_C11–H13_Å": 1.1, "bonded": "Rh to 2 Rh; C to 1 Rh (×3); O to 1 Rh (×2)"}, "top": {"eV_against_the_top_on_the_structures_mesh": 0.0, "parting_C11–H13_Å": 1.4, "bonded": "Rh to 2 Rh; C to 1 Rh (×4); O to 1 Rh (×2); H to 1 Rh"}, "after": {"eV_against_the_top_on_the_structures_mesh": -0.46, "parting_C11–H13_Å": 2.25, "bonded": "Rh to 1 Rh; C to 1 Rh (×4); O to 1 Rh (×2); H to 3 Rh"}}, "at_the_top": {"bonds_to_the_slab_Å": {"Rh1–Rh(s)": [3.03, 3.09], "C6–Rh(s)": [2.24], "O7–Rh(s)": [2.12], "C8–Rh(s)": [2.14], "C10–Rh(s)": [2.21], "C11–Rh(s)": [2.27], "H13–Rh(s)": [1.75], "O15–Rh(s)": [2.16]}, "own_bonds_Å": {"C2–C6": 1.51, "Rh1–O7": 2.1, "C6–O7": 1.36, "C6–C8": 1.44, "C8–C10": 1.46, "C10–C11": 1.46, "C11–H13": 1.4, "Rh1–O15": 2.11, "C10–O15": 1.35, "Rh1–C16": 2.13, "Rh1–C18": 2.11, "C16–C18": 1.41, "C18–C20": 1.52, "C20–C23": 1.54, "Rh1–C26": 2.1, "C23–C26": 1.51, "Rh1–C28": 2.14, "C26–C28": 1.42, "C28–C30": 1.52, "C16–C33": 1.51, "C30–C33": 1.54}, "bader_charge_e": -0.29, "bader_charges_e": {"Rh1": 0.64, "C2": 0.02, "C6": 0.52, "O7": -1.03, "C8": -0.08, "C10": 0.54, "C11": -0.09, "O15": -1.04, "C16": -0.08, "C18": -0.07, "C20": 0.05, "C23": 0.06, "C26": -0.07, "C28": -0.09, "C30": 0.04, "C33": 0.04}, "work_function_eV": {"the_layer_alone": 4.95, "with_it": 3.88}, "wavenumbers_cm-1": "716i 40 53 70 76 88 97 128 156 166 185 192 233 239 245 246 267 276 302 319 336 373 379 389 393 404 427 448 482 499 511 539 567 602 662 667 686 767 779 803 812 817 848 851 859 864 874 895 945 958 961 978 983 989 999 1049 1053 1057 1073 1103 1133 1150 1167 1189 1211 1212 1222 1256 1260 1264 1283 1297 1315 1337 1347 1349 1371 1390 1396 1409 1419 1423 1431 1444 1453 1460 1494 2729 2886 2888 2895 2902 2906 2908 2931 2936 2949 2952 2988 3000 3010 3015 3021 3034 3084", "to_the_nearest_spectators_Å": ["H3–O(l) 2.53"], "structure_Å": "Rh1 0.00 0.00 2.57; C2 -4.18 -0.14 2.69; H3 -4.45 -1.12 2.25; H4 -3.93 -0.33 3.75; H5 -5.04 0.53 2.63; C6 -2.96 0.45 2.02; O7 -1.95 -0.46 1.93; C8 -2.78 1.87 2.05; H9 -3.63 2.43 2.46; C10 -1.53 2.62 1.96; C11 -1.52 4.05 2.29; H12 -2.42 4.43 2.78; H13 -1.44 4.98 1.24; H14 -0.58 4.38 2.74; O15 -0.34 1.99 1.93; C16 2.05 0.41 3.01; H17 2.39 1.22 2.34; C18 1.23 0.78 4.10; H19 0.94 1.83 4.18; C20 1.19 -0.04 5.39; H21 1.12 0.64 6.25; H22 2.13 -0.59 5.50; C23 -0.01 -1.00 5.39; H24 0.16 -1.85 6.08; H25 -0.90 -0.47 5.76; C26 -0.32 -1.51 4.00; H27 -1.36 -1.84 3.86; C28 0.62 -1.99 3.05; H29 0.22 -2.66 2.28; C30 2.11 -2.12 3.29; H31 2.50 -2.92 2.63; H32 2.29 -2.47 4.33; C33 2.90 -0.83 3.01; H34 3.75 -0.71 3.71; H35 3.38 -0.92 2.01; Rh(s) -0.31 1.42 -0.15; Rh(s) 0.98 -0.93 -0.14; Rh(s) -3.16 1.38 -0.01; Rh(s) -1.72 -0.91 -0.13; Rh(s) -1.73 3.73 0.05; O(l) -4.29 -3.55 1.56"}}, "notes": ["In RPBE the reactant lies above the free molecule at this structure, so barriers and rates from that state mean little there."], "doubts": ["The barrier to getting through the layer from the gas has no estimate here, and may be what limits this step."], "run_times": ["a search for a fragment's layers with the learned potential PET-MAD (226 atoms): 5,466 s on 16 vCPUs (AMD EPYC).", "anneals by molecular dynamics, and relaxations with a learned potential, and not DFT (114 atoms): 126 s on one shared H100.", "relaxations with a learned potential, and not DFT (114 atoms): 2 s on one shared H100.", "rev-vdW-DF2 relaxation of a slab in our DFT code, 5 runs (114 atoms): 169 to 388 s each on 16 vCPUs (AMD EPYC).", "rev-vdW-DF2 single point on a slab in our DFT code, with a search for lower electronic states, 4 runs (114 to 149 atoms): 141 to 1,447 s each on 16 vCPUs (AMD EPYC, Intel Xeon).", "a search for a fragment's poses with the learned potential PET-MAD (135 atoms): 2,110 s on 16 vCPUs (AMD EPYC).", "a search for a step's saddles with the learned potential PET-MAD, 2 runs (135 to 149 atoms): 1,804 to 1,967 s each on 16 vCPUs (AMD EPYC, Intel Xeon).", "a search for a fragment's poses among spectators with the learned potential PET-MAD (149 atoms): 2,274 s on 16 vCPUs (Intel Xeon).", "rev-vdW-DF2 search for a saddle and its ends in our DFT code, with the learned potential PET-MAD choosing the steps (149 atoms): 3,980 s on 16 vCPUs (Intel Xeon).", "r²SCAN+rVV10 single point on a slab in our DFT code, with a search for lower electronic states, 2 runs (114 to 149 atoms): 531 to 1,212 s each on 16 vCPUs (Intel Xeon).", "optB88-vdW single point on a slab in our DFT code, with a search for lower electronic states, 2 runs (114 to 149 atoms): 122 to 295 s each on 16 vCPUs (AMD EPYC, Intel Xeon).", "RPBE single point on a slab in our DFT code, with a search for lower electronic states, 2 runs (114 to 149 atoms): 82 to 385 s each on 16 vCPUs (AMD EPYC, Intel Xeon).", "rev-vdW-DF2 force constants of an adsorbate by finite differences in our DFT code, 6 runs (149 atoms): 1,664 to 4,275 s each on 16 vCPUs (AMD EPYC, Intel Xeon)."]}